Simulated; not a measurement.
{"formula": "Rb3CuO3", "space_group": "P-1", "property": "electric field gradients and quadrupole couplings", "method": {"name": "r²SCAN", "program": "dft", "known_error": "In our tests on 74 crystals, 83 quadrupole couplings of various elements lay typically 10% from the measured ones, and within 25% four times in five, though small ones can be far off."}, "notes": ["The gradients are for atoms at rest. Vzz is the tensor's principal value of largest size. A coupling is the size of eQVzz/h, for the isotope's tabulated quadrupole moment Q (Stone, IAEA, INDC(NDS)-0833, 2021). A site's number counts its element's sites in the structure's order.", "The remaining notes are on the crystal's structure and ground state.", "In our tests on oxides and fluorides of Cu or Ag that is beyond divalent, the gap in r²SCAN was typically 45 to 65% narrower than HSE06's, which may itself be too wide."], "caution": "Some of these results are doubtful; see the notes after them.", "values": {"sites": {"Rb1": {"Vzz_1e21_V_per_m2": 9.78, "asymmetry": 0.99, "isotope": "87Rb", "quadrupole_coupling_size_MHz": 31.6, "highest_NQR_line_MHz": 18.2}, "Rb2": {"Vzz_1e21_V_per_m2": 8.07, "asymmetry": 0.2, "isotope": "87Rb", "quadrupole_coupling_size_MHz": 26.1, "highest_NQR_line_MHz": 13.1}, "Rb3": {"Vzz_1e21_V_per_m2": -8.76, "asymmetry": 0.86, "isotope": "87Rb", "quadrupole_coupling_size_MHz": 28.3, "highest_NQR_line_MHz": 15.8}, "Cu": {"Vzz_1e21_V_per_m2": -7.95, "asymmetry": 0.13, "Vzz_axis": "at 90° to its shortest bond (to O)", "isotope": "63Cu", "quadrupole_coupling_size_MHz": 42.3, "highest_NQR_line_MHz": 21.2}, "O1": {"Vzz_1e21_V_per_m2": 12.9, "asymmetry": 0.4, "isotope": "17O", "quadrupole_coupling_size_MHz": 7.96, "highest_NQR_line_MHz": 2.32}, "O2": {"Vzz_1e21_V_per_m2": 13.3, "asymmetry": 0.27, "isotope": "17O", "quadrupole_coupling_size_MHz": 8.24, "highest_NQR_line_MHz": 2.44}, "O3": {"Vzz_1e21_V_per_m2": -8.19, "asymmetry": 0.53, "isotope": "17O", "quadrupole_coupling_size_MHz": 5.07, "highest_NQR_line_MHz": 1.45}}}, "structure": {"cell": {"a": 6.278, "b": 7.048, "c": 6.899, "alpha": 78.09, "beta": 65.05, "gamma": 86.08}, "sites": [["Rb", "2i", 0.19, 0.0598, 0.099], ["Rb", "2i", 0.2073, 0.652, 0.4683], ["Rb", "2i", 0.259, 0.5871, 0.9532], ["Cu", "2i", 0.3414, 0.1576, 0.5113], ["O", "2i", 0.1363, 0.2755, 0.7323], ["O", "2i", 0.2795, 0.3235, 0.3], ["O", "2i", 0.4351, 0.9713, 0.6954]], "relaxed_in": "r²SCAN", "starting_structure": "a guess, made by putting other elements into another crystal's structure, and relaxing or resizing it with learned potentials"}, "ground_state": {"method": "r²SCAN", "program": "dft", "energy_above_hull_meV_per_atom": 0, "magnetic_order": "none"}, "notes_on_the_results": {"notes": ["By Löwdin's projections, Cu's d orbitals hold 9.17 electrons, and dxy + dx²−y² − (dxz + dyz)/2 − dz² is −0.64, with z along the axis of Vzz. These counts move charge from anions to cations, so they compare only between sites with like neighbours, and to about 0.03 electron. A positive imbalance makes Vzz more positive, but uneven p orbitals, which aren't counted, often outweigh it.", "Where the asymmetry is near 1, Vzz's sign and axis say little."]}, "run_times": {"this_property": ["r²SCAN single point with electric field gradients (14 atoms, 150 k-points): 11 s on 16 vCPUs (Intel Xeon).", "r²SCAN single point (14 atoms, 150 k-points): 20 s on 16 vCPUs (Intel Xeon).", "Together these used 8.3 vCPU-minutes."]}}